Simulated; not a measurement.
{"formula": "SrVH2O", "space_group": "I4/mcm", "property": "orbital make-up of the electronic states", "method": {"name": "r²SCAN, with Löwdin's projections of the states", "program": "our DFT code", "known_error": "In our tests on 61 crystals, our DFT code and VASP agreed within 0.05 eV on a centre and 1 point on a share nine times in ten, but another choice of orbitals often changes a share by 10 to 60% of itself, and typically moves a centre by 0.1 eV, or by 0.3 for an early metal's d and 0.7 for a metal's p."}, "notes": ["Our DFT code projects the states on free atoms' orbitals, made orthogonal by Löwdin's method, and our own script averages over energy, so counts and shares are approximate.", "A shell's centre is the mean energy of the middle 80% of its filled states, over all its element's atoms, and its marks are the means around their 10% and 90% points. Its count includes its share of the bonds, so a formally empty shell has one too.", "What a shell has below the lowest energy that is counted, as in the 2s bands of N, O and F, is left out, so its count can be short.", "Energies are from the valence-band top, and states are counted down to −12 eV. A shell may have gaps between its marks, so its centre is a mean and needn't be a level. Weight in a distant band can pull a mark far out, and the centre too.", "The shares of the highest filled and the lowest empty state are means over any states that are degenerate with them. Those within 0.3 eV can differ, since a flatter band nearby can outweigh that state.", "The rest of the states lies in shells that aren't named, such as most elements' outer s, or in no orbital, as between the atoms. Most metals' empty p shells aren't projected on, so their neighbours' counts and shares take in part of that weight.", "The empty d shell of Sr is projected on for the shares, and not for the counts.", "The d shell of Sr is wide enough to take in part of the neighbours' states, so its weight in the filled states can be too high.", "The remaining notes are on the crystal's structure and ground state.", "r²SCAN can choose the wrong magnetic order, or give one to a crystal that really has none."], "caution": "The crystal's structure or ground state is in some doubt; see the notes after the results.", "structure": {"cell": {"a": 5.207, "c": 8.353}, "sites": [["Sr", "4b", 0, 0.5, 0.25], ["V", "4c", 0, 0, 0], ["O", "4a", 0, 0, 0.25], ["H", "8h", 0.2385, 0.7385, 0]], "relaxed_in": "r²SCAN", "starting_structure": "a calculated one, made by putting other elements into a structure from the Materials Project or the Crystallography Open Database and relaxing it with the learned potential PET-OMat"}, "values": {"filled_shells": {"V 3d": {"electrons_per_atom": 3.8, "centre_eV": -1.52, "lower_mark_eV": -4.8, "upper_mark_eV": 0.0}, "O 2p": {"electrons_per_atom": 5.2, "centre_eV": -3.99, "lower_mark_eV": -5.1, "upper_mark_eV": -2.6}, "H 1s": {"electrons_per_atom": 1.4, "centre_eV": -5.05, "lower_mark_eV": -6.7, "upper_mark_eV": -3.6}}, "shares_within_0.3_eV_of_the_valence_band_top_percent": {"V 3d": 84, "O 2p": 12, "Sr 4d": 3, "the rest": 1}, "shares_within_0.3_eV_of_the_conduction_band_bottom_percent": {"V 3d": 71, "Sr 4d": 19, "H 1s": 2, "the rest": 9}, "shares_of_the_highest_filled_state_percent": {"V 3d": 86, "O 2p": 11, "Sr 4d": 2}, "shares_of_the_lowest_empty_state_percent": {"V 3d": 62, "Sr 4d": 26, "H 1s": 2, "the rest": 9}}, "ground_state": {"method": "r²SCAN", "program": "our DFT code", "energy_above_hull_meV_per_atom": 5, "magnetic_order": "antiferromagnetic"}, "notes_on_the_results": {"notes": ["The remaining notes are on the crystal's structure and ground state.", "Without a U, the gap in r²SCAN of a compound with moments on an open d shell can be several times too narrow."]}, "run_times": {"this_property": ["Our DFT code, r²SCAN single point with density of states, 2 runs (10 atoms, 6×6×6 k-mesh, 13×13×13 k-mesh for the density of states, spin-polarised): 24 s each on 16 vCPUs (Intel Xeon).", "Of these, the runs added for the analysis of the shells (methods run: r²SCAN) used 6.4 vCPU-minutes.", "Of these, the runs added for the analysis of the band edges (methods run: r²SCAN) used 6.4 vCPU-minutes.", "A calculation may also rest on runs that weren't added for it."]}}